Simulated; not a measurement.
{"formula": "BaAlUO5", "space_group": "C2/c", "property": "altermagnetism and spin splitting", "method": {"name": "r²SCAN+U (U = 1 eV on uranium)", "program": "dft", "known_error": "Its classing of a given order agreed with a second analysis for all 137 antiferromagnets in our tests, and r²SCAN overstated the largest splitting by 40% in the one metal that we set against photoemission (Yang et al., arXiv:2405.12575)."}, "notes": ["These values belong to the calculated collinear order, which may well not be the real one, and another order would have others.", "The remaining notes are on the crystal's structure and ground state.", "The moments on uranium are the spins alone, without the orbital moment, which opposes the spin and is usually as large or larger. The real moments on uranium, and their order, may be quite different, or they may vanish.", "In our tests on UO₂, CeO₂ and CeF₃, the gap in r²SCAN+U was about 1 to 3 eV too narrow (against the measured gaps in Chen and Kaltsoyannis, J. Phys. Chem. C 126, 11426, 2022; Lukens et al., Chemical Science, 2023; and Itoh et al., Journal of Luminescence, 2009).", "With spin–orbit coupling a gap in r²SCAN+U is usually too narrow, so it needn't be nearer the real one than the gap without.", "r²SCAN+U can choose the wrong magnetic order, or give one to a crystal that really has none."], "caution": "Some of these results are doubtful; see the notes after them.", "values": {"is_altermagnet": true, "largest_spin_moment_within_a_sphere_μB": 0.89, "wave_type": "d", "mean_splitting_in_the_top_1_eV_of_filled_states_eV": 0.003, "mean_splitting_in_the_bottom_1_eV_of_empty_states_eV": 0.022, "largest_splitting_in_those_filled_states_eV": 0.013, "is_clearly_below_other_sorts_of_order": false, "best_other_order_less_best_altermagnet_meV_per_magnetic_atom": -0.1}, "structure": {"cell": {"a": 7.234, "b": 9.736, "c": 7.899, "beta": 113.51}, "sites": [["Ba", "4e", 0, 0.338, 0.25], ["Al", "4e", 0, 0.6879, 0.25], ["U", "4a", 0, 0, 0], ["O", "4e", 0, 0.0732, 0.25], ["O", "8f", 0.0912, 0.2056, 0.6153], ["O", "8f", 0.1897, 0.4269, 0.8972]], "relaxed_in": "r²SCAN+U (U = 1 eV on uranium)", "starting_structure": "a calculated one from the Alexandria database"}, "ground_state": {"method": "r²SCAN+U", "program": "dft", "energy_above_hull_meV_per_atom": 50, "magnetic_order": "antiferromagnetic"}, "notes_on_the_results": {"notes": ["In the calculated order, spins are opposed in all of the U–U pairs at 3.95 Å. The real crystal's pattern can be another.", "It is an altermagnet, of d-wave type. No translation or inversion takes one spin's atoms to the other's, but a twofold rotation does. So the two spins' bands are split, with a sign that changes across two surfaces through Γ. Of the orders that were searched, the best that isn't an altermagnet lies within 0.5 meV per U of it, which is too close to rank. That compares the best order of each sort on the structure and k-points of the search's rougher runs, and so leaves out what each gains by relaxing. An order that alternates from cell to cell is no altermagnet. For each of the 5 distinct ways to double the cell, the one that is most like this order was also run, with no atom moved from this order's own relaxed structure. The lowest of those, which alternates across the (010) planes, lies within 0.5 meV per U of it, which is too close to rank. The energy that is given for the best other order counts the lowest of the doubled cells too.", "The splittings leave out spin–orbit coupling, and are between each band and the same band of the other spin at its k-point. A mean splitting is over a mesh of 251 k-points that is skewed to keep off the planes where symmetry allows no splitting. The largest splitting found in the top 1 eV of the filled states is 0.013 eV, between −0.01 and 0.00 eV from the valence top, at the zone-boundary point k = (0.5, 0.5, 0). Bands are paired in order of energy, which understates a splitting where they cross. Here k is in the reciprocal axes of the conventional cell."]}, "run_times": {"this_property": ["r²SCAN+U single point with band energies (16 atoms, 180 k-points, bands at 125 k-points, spin-polarised): 96 s on 16 vCPUs (Intel Xeon).", "r²SCAN+U single point, 6 runs (spin-polarised): from 44 s (16 atoms, 96 k-points) to 2.5 min (32 atoms, 48 k-points) on 16 vCPUs (Intel Xeon), summing to 9.1 min.", "Together these used 2.9 vCPU-hours."]}}